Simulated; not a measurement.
{"title": "Ligand's swap with surface hydrogen, on Si(100)-(2×1), with one H on each dimer atom: TaCl₅ swaps Cl for the hydrogen of Si–H", "sort": "ligand's swap with surface hydrogen", "process": "Steps of this sort occur in area-selective deposition. These molecules and this surface are one of many combinations that were calculated for comparison, and need not be a working process.", "equation": "Si–H* + TaCl₅ → Si–Cl* + TaHCl₄", "notation": "A star marks what is bound to the surface.", "surface": "Si(100)-(2×1), with one H on each dimer atom", "molecules": ["TaCl₅, tantalum pentachloride"], "series": [{"series": "on Si(100)-(2×1), with one H on each dimer atom: MCl₅ swaps Cl for the hydrogen of Si–H", "what_changes": "the central atom M", "here": "Ta"}, {"series": "on Si(100)-(2×1), with one H on each dimer atom: TaL₅ swaps L for the hydrogen of Si–H", "what_changes": "the ligand L", "here": "Cl"}], "method": {"slab": "The slab was cut from the bulk crystal, with 7 atomic layers and an H-capped back. The lowest 2 layers and their H are held. The cell has r²SCAN+rVV10's own lattice constants. This is the flat monohydride, whereas a wafer that was last cleaned in HF is rougher and richer in H. For this record DFT relaxed all but the 32 held atoms of the slab's 80 (Si₅₆H₂₄), in a periodic cell of 10.87 by 10.87 Å at 90° (1.18 nm²) that is 27.5 Å high. Any DFT that went into making the slab beforehand, as for its lattice constants, was done in our DFT code, another plane-wave PAW code.", "dft": "Plane-wave PAW DFT in VASP 6.6.1, with a cutoff of 500 eV, a 2×2 mesh of k-points shifted from Γ by 0.5 and 0.5 of a step, Gaussian smearing of 0.01 eV and a dipole correction. Each gas is one molecule in a box, at the same cutoff. The PAW datasets are VASP's Cl_h, H_GW, Si and Ta_sv_GW, whose projectors are applied in real space on slabs. Structures were converged on r²SCAN+rVV10's own forces, to 0.03 eV/Å unless a doubt says otherwise, by our optimiser, in which a learned potential only chooses the next point. Each energy is then a single point from a fresh start, with its total moment held at a whole number. Where a closed shell on a slab had orbitals that polarise easily, or a narrow gap, a start with opposed moments was tried too, and a triplet if that won, if the gap was narrow or, in r²SCAN+rVV10, if one atom had filled and empty levels close together. A molecule with a small gap was tried at other total moments. Other methods began from r²SCAN+rVV10's moments, and on a slab kept an open shell's total. The lowest state is given, and that search can miss a lower one. The values in HSE06-D3(BJ), rev-vdW-DF2 and RPBE are such single points on r²SCAN+rVV10's structures, and not those methods' own minima or saddles. RPBE has no dispersion term, so can put a state that dispersion binds, as it does a large adsorbed molecule, far too high. Short launches in RPBE start each run, seed its spins, and print the charges of r²SCAN+rVV10's orbitals, which they then hold still. Their energies and forces, of which VASP can warn, aren't used.", "search": "Paths were searched with the potential PET-MAD (PET-MAD-S 1.6, learned from r²SCAN without spin), with D3(BJ) added. From 2 choices of reacting atoms it relaxed 202 poses with the bonds half made, tried to climb from 14 of them to saddles, and drove the bonds from 20 other starts, and found 28 paths, repeats included. A second learned potential made 138 further searches for saddles and relaxed 200 poses of the adsorbed gas. The path that is given began as the second potential's proposal. 5 of the lowest paths were then tried in DFT. The record gives one that runs downhill from the gas if there is one, and otherwise the lowest, preferring those without side reactions. Each saddle has a negative curvature in DFT, and was followed down on both sides. A lower path, or another reaction altogether, may exist. Any barrier between the gas and the path's start wasn't searched for in DFT.", "clusters": "A value “on a cluster” is the slab's in HSE06-D3(BJ), plus the named method's less HSE06-D3(BJ)'s on H10Cl5Si4Ta, which is cut from each structure around the reacting atoms, with H on its 8 cut bonds. A gas is its own cluster. Those runs are PySCF's, all-electron and scalar-relativistic (X2C), with density fitting and no counterpoise correction. The functionals are in x2c-TZVPPall with added diffuse functions, and the VV10 and rVV10 terms are evaluated on densities that were converged without them. Whatever the cluster leaves out, such as most of a molecule's binding by dispersion, stays the hybrid's. As a test of the cut, the change from r²SCAN+rVV10 to HSE06-D3(BJ) in the barrier differs by 0.01 eV between cluster and slab, or 1% of that value. In six other cases, ωB97M-V's values on a cluster lay a mean 0.07 eV (6%) from its values on the whole slab in our DFT code, mostly binding more, and 0.19 eV (25%) for one adsorption.", "zero_point_terms": "They are harmonic, from the vibrations of 12 atoms at and around the reacting bonds, with all the others held. Each is for r²SCAN+rVV10's own states, and needn't suit a method whose value is between others. DFT's are from central differences of 0.03 Å, which soften the turning of an X–H, so that a free H₂'s or HF's reads up to about 200i cm⁻¹. "}, "known_errors": ["This sort of step hasn't been checked against measurements. Where 17 of our saddles' energies from the gas were set against experiments, mostly for small molecules on silicon and metals, r²SCAN+rVV10 was off by 0.38 eV on average (70% of their mean size), and too low in 16. On the same structures the error was 0.30 eV (55%) in rev-vdW-DF2, 0.28 eV (51%) in RPBE. These checks, and any counts of repeated searches, are from calculations in our DFT code, another code. On our DFT code's structures for 81 cases, VASP's barriers and energies differed from that code's by a mean 0.016 eV in r²SCAN+rVV10 (1.4% of their mean size), by 0.009 eV or less in HSE06-D3(BJ) and RPBE (under 1%), and by 0.031 eV in rev-vdW-DF2 (3%). In the 38 quickest of 64 cases that were repeated whole, r²SCAN+rVV10's values differed by a median 0.013 eV (1%). But three of those searches ended with another path or site, and had values up to fourfold, or 1.5 eV, apart.", "In 97 random steps of this kind, searched with one potential, a second search with twice the tries found a path more than 0.1 eV lower, or one with no barrier, in 16, where barriers averaged 0.9 eV. Three slower ones hadn't ended, and neither search can find a mechanism that wasn't among its routes.", "In our DFT code, a finer k-mesh moved barriers and reaction energies by under 0.01 eV on average (under 1%), and by 0.17 eV at most.", "Energies are electronic ones, extrapolated to no smearing, with no zero-point, thermal or entropy terms and no spin–orbit coupling. They hold for this slab and coverage, and the slab's size wasn't varied for this case."], "reacting_bonds": {"site_and_mechanism": "at a SiH bonded to three Si", "bonds_to_form": ["Si55–Cl83", "Ta81–H79"], "bonds_to_break": ["Si55–H79"], "bonds_free_to_break_or_stay": ["Ta81–Cl83"]}, "outcome": "One saddle was found on the path. The path's largest rise is from the path's start to the products apart.", "values": [{"quantity": "barrier", "definition": "The energy of the saddle less that of the path's start.", "eV": {"r²SCAN+rVV10": 1.06, "HSE06-D3(BJ)": 1.03, "rev-vdW-DF2": 0.97, "RPBE": 1.01, "ωB97M-V on a cluster": 1.07}, "agreement": "The slab's 3 methods with dispersion span 0.09 eV, or 8% of r²SCAN+rVV10's value.", "zero_point_term_to_add_eV": {"r²SCAN+rVV10": -0.02}}, {"quantity": "saddle's energy from the gas", "definition": "The energy of the saddle less that of the reactants apart. It's negative where the saddle lies below the gas's level.", "eV": {"r²SCAN+rVV10": 0.29, "HSE06-D3(BJ)": 0.04, "rev-vdW-DF2": 0.19, "RPBE": 1.4, "ωB97M-V on a cluster": 0.13}, "agreement": "The slab's 3 methods with dispersion agree on the sign, and span 0.25 eV, or 86% of r²SCAN+rVV10's value. RPBE, without dispersion, has the same sign as r²SCAN+rVV10.", "zero_point_term_to_add_eV": {"r²SCAN+rVV10": -0.01}}, {"quantity": "reverse barrier", "definition": "The energy of the saddle less that of the path's end.", "eV": {"r²SCAN+rVV10": 0.36, "HSE06-D3(BJ)": 0.41, "rev-vdW-DF2": 0.28, "RPBE": 0.45, "ωB97M-V on a cluster": 0.54}, "agreement": "The slab's 3 methods with dispersion span 0.13 eV, or 36% of r²SCAN+rVV10's value.", "zero_point_term_to_add_eV": {"r²SCAN+rVV10": -0.03}}, {"quantity": "largest rise", "definition": "Each method's own largest rise from one state to a later one, between the reactants and the products, among the states that it calculated. In r²SCAN+rVV10 it's from the path's start to the products apart.", "eV": {"r²SCAN+rVV10": 1.14, "HSE06-D3(BJ)": 1.23, "rev-vdW-DF2": 1.11, "RPBE": 1.4, "ωB97M-V on a cluster": 1.12}, "agreement": "The slab's 3 methods with dispersion span 0.12 eV, or 11% of r²SCAN+rVV10's value.", "zero_point_term_to_add_eV": {"r²SCAN+rVV10": -0.01}}, {"quantity": "adsorption energy", "definition": "The energy of the path's start less that of the reactants apart. It's negative where the gas binds, before it reacts. Only places near the reacting sites were searched.", "eV": {"r²SCAN+rVV10": -0.77, "HSE06-D3(BJ)": -1.0, "rev-vdW-DF2": -0.77, "RPBE": 0.4, "ωB97M-V on a cluster": -0.94}, "agreement": "The slab's 3 methods with dispersion agree on the sign, and span 0.23 eV, or 30% of r²SCAN+rVV10's value. RPBE, without dispersion, has the opposite sign to r²SCAN+rVV10.", "zero_point_term_to_add_eV": {"r²SCAN+rVV10": 0.01}}, {"quantity": "reaction energy", "definition": "The energy of the products apart less that of the reactants apart. It's negative where the step releases energy. The surface after was relaxed from this path's end, and may not be in its lowest form.", "eV": {"r²SCAN+rVV10": 0.37, "HSE06-D3(BJ)": 0.23, "rev-vdW-DF2": 0.34, "RPBE": 0.36, "ωB97M-V on a cluster": 0.18}, "agreement": "The slab's 3 methods with dispersion agree on the sign, and span 0.14 eV, or 38% of r²SCAN+rVV10's value. RPBE, without dispersion, has the same sign as r²SCAN+rVV10.", "zero_point_term_to_add_eV": {"r²SCAN+rVV10": 0.0}}, {"quantity": "reaction energy before anything leaves", "definition": "The energy of the path's end less that of the reactants apart.", "eV": {"r²SCAN+rVV10": -0.07, "HSE06-D3(BJ)": -0.37, "rev-vdW-DF2": -0.09, "RPBE": 0.96, "ωB97M-V on a cluster": -0.41}, "agreement": "The slab's 3 methods with dispersion agree on the sign, and span 0.30 eV. RPBE, without dispersion, has the opposite sign to r²SCAN+rVV10.", "zero_point_term_to_add_eV": {"r²SCAN+rVV10": 0.02}}, {"quantity": "desorption energy of what leaves", "definition": "The energy of the products apart less that of the path's end. It includes the surface's relaxation afterwards, and no barrier to it was searched for.", "eV": {"r²SCAN+rVV10": 0.44, "HSE06-D3(BJ)": 0.6, "rev-vdW-DF2": 0.43, "RPBE": -0.6, "ωB97M-V on a cluster": 0.59}, "agreement": "The slab's 3 methods with dispersion agree on the sign, and span 0.17 eV, or 39% of r²SCAN+rVV10's value. RPBE, without dispersion, has the opposite sign to r²SCAN+rVV10.", "zero_point_term_to_add_eV": {"r²SCAN+rVV10": -0.02}}], "rate_constants": {"about": "log₁₀ of rates in s⁻¹ over one saddle at one site, by harmonic transition-state theory. Each takes its method's energies, and r²SCAN+rVV10's quantum vibrations of the atoms that the zero-point terms cover, with those under 50 cm⁻¹ raised to that. The spread is that of the methods with dispersion. It isn't the whole error, since tunnelling, other paths, anharmonic motion and the other atoms' entropy are left out. None is given where a barrier is too low for the theory, or from a molecule that the method binds by under 3kT. They haven't been checked against measurements, and aren't rates of growth or etching.", "tables": [{"of": "From the gas over the saddle. It's for a free site and an ideal gas at 1 Torr, and holds while adsorbed molecules mostly desorb again. None is given where they would mostly fill the site.", "rates": [{"celsius": 100, "log10_per_second": {"r²SCAN+rVV10": -4.4, "HSE06-D3(BJ)": null, "rev-vdW-DF2": -3.1, "RPBE": -19.5, "ωB97M-V on a cluster": -2.3}}, {"celsius": 200, "log10_per_second": {"r²SCAN+rVV10": -3.4, "HSE06-D3(BJ)": -0.8, "rev-vdW-DF2": -2.4, "RPBE": -15.3, "ωB97M-V on a cluster": -1.8}, "spread_in_decades": 2.6}, {"celsius": 300, "log10_per_second": {"r²SCAN+rVV10": -2.8, "HSE06-D3(BJ)": -0.6, "rev-vdW-DF2": -1.9, "RPBE": -12.6, "ωB97M-V on a cluster": -1.4}, "spread_in_decades": 2.2}, {"celsius": 400, "log10_per_second": {"r²SCAN+rVV10": -2.3, "HSE06-D3(BJ)": -0.4, "rev-vdW-DF2": -1.6, "RPBE": -10.7, "ωB97M-V on a cluster": -1.1}, "spread_in_decades": 1.9}]}, {"of": "From the path's start over the saddle. The molecule can desorb instead, so this doesn't rank gases by how readily they react.", "rates": [{"celsius": 100, "log10_per_second": {"r²SCAN+rVV10": -1.8, "HSE06-D3(BJ)": -1.5, "rev-vdW-DF2": -0.6, "RPBE": null, "ωB97M-V on a cluster": -1.9}, "spread_in_decades": 1.3}, {"celsius": 200, "log10_per_second": {"r²SCAN+rVV10": 1.2, "HSE06-D3(BJ)": 1.4, "rev-vdW-DF2": 2.1, "RPBE": null, "ωB97M-V on a cluster": 1.1}, "spread_in_decades": 1.0}, {"celsius": 300, "log10_per_second": {"r²SCAN+rVV10": 3.1, "HSE06-D3(BJ)": 3.3, "rev-vdW-DF2": 3.9, "RPBE": null, "ωB97M-V on a cluster": 3.0}, "spread_in_decades": 0.9}, {"celsius": 400, "log10_per_second": {"r²SCAN+rVV10": 4.4, "HSE06-D3(BJ)": 4.6, "rev-vdW-DF2": 5.1, "RPBE": null, "ωB97M-V on a cluster": 4.4}, "spread_in_decades": 0.7}]}, {"of": "Backwards from the path's end over the saddle. The molecule can desorb instead, so this doesn't rank gases by how readily they react.", "rates": [{"celsius": 100, "log10_per_second": {"r²SCAN+rVV10": 8.0, "HSE06-D3(BJ)": 7.3, "rev-vdW-DF2": 9.0, "RPBE": null, "ωB97M-V on a cluster": 5.5}, "spread_in_decades": 3.5}, {"celsius": 200, "log10_per_second": {"r²SCAN+rVV10": 8.9, "HSE06-D3(BJ)": 8.4, "rev-vdW-DF2": 9.7, "RPBE": null, "ωB97M-V on a cluster": 7.0}, "spread_in_decades": 2.7}, {"celsius": 300, "log10_per_second": {"r²SCAN+rVV10": 9.5, "HSE06-D3(BJ)": 9.1, "rev-vdW-DF2": 10.2, "RPBE": null, "ωB97M-V on a cluster": 7.9}, "spread_in_decades": 2.3}, {"celsius": 400, "log10_per_second": {"r²SCAN+rVV10": 10.0, "HSE06-D3(BJ)": 9.6, "rev-vdW-DF2": 10.5, "RPBE": null, "ωB97M-V on a cluster": 8.6}, "spread_in_decades": 1.9}]}]}, "notes": ["A separate search over sites and conformers found no product of this equation alone that lies more than 0.05 eV below this path's.", "HSE06-D3(BJ)'s exact exchange is on VASP's coarser grid (PRECFOCK = Fast). "], "states": {"about": "All of these are r²SCAN+rVV10's, unless a key names another method. An atom's number is its place in the cell, and a bonded neighbour is any atom within about 1.3 times the sum of the covalent radii, which at a saddle can be a mere contact. Energies count from the surface before the step, with any arriving gas far away. An imaginary wavenumber is from DFT's curvature along a direction that the optimiser's model gave, so its size is roughly a lower limit. Stiff vibrations are the harmonic ones above 1300 cm⁻¹, of the atoms around the reacting bonds alone. A slab's gap and edges are those of the whole thin slab at its k-points, surface states and underside included, so they aren't the material's own. Those points omit Γ, so they can overstate even the slab's gap, and serve only to compare states. Where a molecule has no bound empty level, its LUMO is a state of its box. The dipole is the whole cell's, and is positive where its positive end is on top. Bader's charges are left out where their basins were doubtful, and on a slab with covalent bonds between like atoms, where their signs can mislead. Hirshfeld's are on another scale, and are usually several times smaller. ", "in_order": [{"state": "the surface before the step", "is": "a minimum", "lengths_Å": {"Si55–H79": 1.49}, "stiff_vibrations_per_cm": [2153, 2159], "bonded_neighbours_Å": {"Si55": "H79 1.49, Si47 2.35, Si42 2.36, Si54 2.41", "H79": "Si55 1.49"}, "hirshfeld_charges_e": {"Si55": 0.07, "H79": -0.07}, "gap_eV": {"r²SCAN+rVV10": 1.69, "HSE06-D3(BJ)": 2.12}, "band_edges_from_the_vacuum_eV": {"r²SCAN+rVV10": {"highest_filled": -5.25, "lowest_empty": -3.56}, "HSE06-D3(BJ)": {"highest_filled": -5.5, "lowest_empty": -3.38}}, "dipole_e_Å": 0.04}, {"state": "the arriving gas", "is": "a molecule of TaCl₅", "lengths_Å": {"Ta81–Cl83": 2.27}, "bonded_neighbours_Å": {"Ta81": "Cl84 2.27, Cl83 2.27, Cl82 2.27, Cl86 2.32, Cl85 2.32", "Cl83": "Ta81 2.27"}, "hirshfeld_charges_e": {"Cl83": -0.14}, "homo_lumo_gap_eV": {"r²SCAN+rVV10": 3.79, "HSE06-D3(BJ)": 4.65}}, {"state": "the path's start", "is": "a minimum", "energy_eV": -0.77, "lengths_Å": {"Si55–Cl83": 3.9, "Ta81–H79": 2.02, "Si55–H79": 1.52, "Ta81–Cl83": 2.33}, "stiff_vibrations_per_cm": [2132, 2180], "bonded_neighbours_Å": {"Si55": "H79 1.52, Si42 2.34, Si47 2.34, Si54 2.40", "H79": "Si55 1.52, Ta81 2.02", "Ta81": "H79 2.02, Cl82 2.25, Cl84 2.32, Cl86 2.32, Cl85 2.33, Cl83 2.33", "Cl83": "Ta81 2.33"}, "hirshfeld_charges_e": {"Si55": 0.08, "H79": -0.14, "Cl83": -0.15}, "gap_eV": {"r²SCAN+rVV10": 1.44, "HSE06-D3(BJ)": 1.94}, "dipole_e_Å": -0.19}, {"state": "the saddle", "is": "a saddle", "energy_eV": 0.29, "lengths_Å": {"Si55–Cl83": 2.41, "Ta81–H79": 1.88, "Si55–H79": 1.79, "Ta81–Cl83": 2.54}, "angles_deg": {"H79–Si55–Cl83": 73, "Ta81–Cl83–Si55": 86, "Si55–H79–Ta81": 133, "Cl83–Ta81–H79": 68}, "stiff_vibrations_per_cm": [1451, 2182], "bonded_neighbours_Å": {"Si55": "H79 1.79, Si42 2.37, Si47 2.38, Si54 2.45, Cl83 2.41", "H79": "Si55 1.79, Ta81 1.88", "Ta81": "H79 1.88, Cl84 2.26, Cl82 2.28, Cl86 2.31, Cl85 2.32, Cl83 2.54", "Cl83": "Si55 2.41, Ta81 2.54"}, "hirshfeld_charges_e": {"Si55": 0.1, "H79": -0.15, "Cl83": -0.09}, "gap_eV": {"r²SCAN+rVV10": 1.18, "HSE06-D3(BJ)": 1.7}, "dipole_e_Å": -0.08}, {"state": "the path's end", "is": "a minimum", "energy_eV": -0.07, "lengths_Å": {"Si55–Cl83": 2.15, "Ta81–H79": 1.75, "Si55–H79": 2.77, "Ta81–Cl83": 2.77}, "stiff_vibrations_per_cm": [1858, 2180], "bonded_neighbours_Å": {"Si55": "Cl83 2.15, Si47 2.35, Si42 2.37, Si54 2.40", "H79": "Ta81 1.75", "Ta81": "H79 1.75, Cl84 2.26, Cl86 2.30, Cl82 2.30, Cl85 2.32, Cl83 2.77", "Cl83": "Si55 2.15, Ta81 2.77"}, "hirshfeld_charges_e": {"Si55": 0.11, "H79": -0.17, "Cl83": -0.04}, "gap_eV": {"r²SCAN+rVV10": 1.67, "HSE06-D3(BJ)": 2.1}, "dipole_e_Å": -0.29}, {"state": "the surface after the step", "is": "a minimum", "lengths_Å": {"Si55–Cl83": 2.08}, "stiff_vibrations_per_cm": [2163], "bonded_neighbours_Å": {"Si55": "Cl83 2.08, Si42 2.35, Si47 2.35, Si54 2.41", "Cl83": "Si55 2.08"}, "hirshfeld_charges_e": {"Si55": 0.1, "Cl83": -0.12}, "gap_eV": {"r²SCAN+rVV10": 1.67, "HSE06-D3(BJ)": 2.1}, "band_edges_from_the_vacuum_eV": {"r²SCAN+rVV10": {"highest_filled": -5.46, "lowest_empty": -3.78}, "HSE06-D3(BJ)": {"highest_filled": -5.72, "lowest_empty": -3.61}}, "dipole_e_Å": -0.09}, {"state": "the leaving gas", "is": "a molecule of TaHCl₄", "lengths_Å": {"Ta81–H79": 1.72}, "stiff_vibrations_per_cm": [1969], "bonded_neighbours_Å": {"H79": "Ta81 1.72", "Ta81": "H79 1.72, Cl84 2.26, Cl82 2.26, Cl85 2.29, Cl86 2.29"}, "hirshfeld_charges_e": {"H79": -0.15}, "homo_lumo_gap_eV": {"r²SCAN+rVV10": 3.75, "HSE06-D3(BJ)": 4.61}}]}, "structures": {"about": "Positions in Å of the reacting groups and the atoms that hold them, with the vacuum along +z. The slab is periodic in its plane, so two bonded atoms may be printed a cell apart. The minima and saddles are r²SCAN+rVV10's.", "the path's start": "Si42 6.84 9.42 13.70; Si47 9.61 12.19 13.72; Si54 10.39 8.63 14.93; Si55 8.70 10.32 14.79; H79 8.26 10.71 16.20; Ta81 7.99 11.10 18.16; Cl82 7.63 11.57 20.33; Cl83 8.09 13.26 17.28; Cl84 8.01 8.78 18.22; Cl85 5.79 10.98 17.39; Cl86 10.31 11.05 18.11", "the saddle": "Si42 6.83 9.44 13.76; Si47 9.60 12.13 13.67; Si54 10.38 8.68 14.96; Si55 8.63 10.40 14.98; H79 7.99 9.63 16.47; Ta81 7.49 10.30 18.15; Cl82 7.18 11.94 19.71; Cl83 8.16 12.16 16.55; Cl84 6.93 8.30 19.06; Cl85 5.43 10.53 17.11; Cl86 9.74 10.00 18.53", "the path's end": "Si42 6.83 9.44 13.80; Si47 9.61 12.16 13.66; Si54 10.40 8.64 14.94; Si55 8.72 10.37 14.88; H79 7.39 8.94 16.84; Ta81 7.00 9.57 18.42; Cl82 7.47 11.37 19.77; Cl83 8.56 11.23 16.84; Cl84 5.61 8.15 19.49; Cl85 5.32 10.58 17.18; Cl86 8.92 8.38 18.88"}, "run_times": ["search for the step's paths with the learned potential PET-MAD and D3(BJ) (86 atoms): 1,260 s on 16 vCPUs (AMD EPYC).", "first guesses at the step's saddles with the learned potential PET-MAD and D3(BJ) (86 atoms): 215 s on 16 vCPUs (AMD EPYC).", "searches for saddles and their ends with a learned potential, and not DFT, 3 runs (86 atoms): 18 to 89 s each on one shared H100.", "relaxations with a learned potential, and not DFT, 2 runs (80 to 86 atoms): 15 to 18 s each on one shared H100.", "checks of the proposed structures with the learned potential PET-MAD and D3(BJ), 2 runs (86 atoms): 30 to 93 s each on 8 vCPUs (AMD EPYC, Intel Xeon).", "search for the lowest product with the learned potential PET-MAD and D3(BJ) (86 atoms): 147 s on 16 vCPUs (Intel Xeon).", "single points of a molecule or a capped cluster in HSE06-D3(BJ), ωB97M-V, r²SCAN+rVV10, in a triple-zeta basis, in PySCF, 4 runs (6 to 14 atoms): 63 to 85 s each on 8 vCPUs (AMD EPYC).", "single points of a molecule or a capped cluster in HSE06-D3(BJ), ωB97M-V, r²SCAN+rVV10, in a triple-zeta basis, in PySCF, 3 runs (20 atoms): 225 to 261 s each on 16 vCPUs (Intel Xeon)."]}